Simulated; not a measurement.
{"formula": "AuAl7", "space_group": "Fm-3m", "property": "plasma frequency and Fermi velocity", "method": {"name": "r²SCAN", "program": "The DFT code and BoltzTraP2 26.3.1", "known_error": "In our tests on 28 metals, its plasma frequencies missed the measured ones by 13% in the median and were mostly too high, most of all in the magnets Fe and FeSn, at 1.7 and 2.6 times the measured."}, "notes": ["BoltzTraP2 interpolated the bands from 897 irreducible k-points. The sums over the Fermi surface are at 300 K, without spin–orbit coupling. The plasma frequency is Drude's, unscreened. All electrons are taken to have one mean free path λ, which isn't calculated. Correlations that make electrons heavier are left out."], "values": {"plasma_frequency_eV": 7.01, "rms_fermi_velocity_1e5_m_per_s": 9.78, "resistivity_times_mean_free_path_1e-16_ohm_m2": 10.5}, "structure": {"cell": {"a": 7.984}, "sites": [["Au", "4a", 0, 0, 0], ["Al", "4b", 0.5, 0.5, 0.5], ["Al", "24d", 0, 0.25, 0.25]], "relaxed_in": "r²SCAN", "starting_structure": "a calculated one from the Alexandria database"}, "ground_state": {"method": "r²SCAN", "program": "dft", "energy_above_hull_meV_per_atom": 110, "magnetic_order": "none"}, "notes_on_the_results": {"notes": ["On their own k-mesh, these sums have 0.31 states per eV and atom at the Fermi level."]}, "run_times": {"this_property": ["r²SCAN single point with band energies, 3 runs (8 atoms, 7×7×7 k-mesh): from 8 s (bands at 29 k-points) to 10 s (bands at 145 k-points) on 4 vCPUs (AMD EPYC), summing to 28 s.", "r²SCAN single point with band energies, 6 runs (8 atoms, 7×7×7 k-mesh): from 5 s (bands at 320 k-points) to 10 s (bands at 897 k-points) on 16 vCPUs (AMD EPYC), summing to 40 s.", "BoltzTraP2, band interpolation and Boltzmann transport, 5 runs (8 atoms, 7 bands): from 14 s (29 irreducible k-points) to 26 s (897 irreducible k-points) on 4 vCPUs (AMD EPYC), summing to 86 s.", "Together these used 18 vCPU-minutes."]}}